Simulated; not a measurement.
{"formula": "TlSrO2Cl", "space_group": "P2_1/m", "property": "relaxed structure and formation energy", "method": {"name": "r²SCAN", "program": "our DFT code", "known_error": "On oxides and halides in our tests, it missed measured formation enthalpies by 0.07 eV per atom and volumes by 1% on average. Its competing phases and elements may have used any of our builds. Put on one zero, their energies agreed within 0.13 meV per atom in nine of ten, but about one magnetic run in fifty ended in another state."}, "notes": ["A learned potential took the relaxation's first steps, and DFT finished it. No distortion of lower symmetry was looked for, except any that an order of spins or orbitals brings, so the crystal may be unstable against one.", "The values with spin–orbit coupling rest on a further run, with no atom moved. All the others leave it out. In our tests on six compounds, our DFT code and VASP differed by 0.01 eV per atom on average in the coupling's effect on the formation energy.", "The hull is built from a list of measured and predicted phases of these elements, in the same method. Most of those were relaxed by a learned potential and then loosely by DFT, which in a few left the potential's cell as it was.", "Without spin–orbit coupling, which lowers free atoms of Tl, Pb, Bi and Po, the cohesive energy is too high.", "A label such as O1 counts that element's sites, in the structure's order.", "The gap in r²SCAN is typically 20 to 30% too narrow, by our tests."], "values": {"formation_energy_eV_per_atom": -1.836, "energy_above_hull_meV_per_atom": 61, "cohesive_energy_eV_per_atom": 4.01, "band_gap_eV": 2.46, "gap_is_direct": false, "least_direct_gap_eV": 2.8, "density_g_per_cm3": 5.06, "volume_Å3_per_atom": 23.61, "magnetic_order": "none", "formation_energy_with_spin_orbit_eV_per_atom": -1.823, "band_gap_with_spin_orbit_eV": 2.47, "least_direct_gap_with_spin_orbit_eV": 2.81, "dimensions_of_bonding": 3, "is_polar": false, "nearest_neighbours_Å": {"Tl–O": 2.02, "Sr–O": 2.46, "Tl–Cl": 2.84}, "neighbours": {"Tl": "4 O (1 at 2.02, 1 at 2.05 and 2 at 2.41 Å, the nearest two 170° apart) and 1 Cl at 2.84 Å", "Sr": "4 O (1 at 2.46, 2 at 2.51 and 1 at 2.59 Å) and 3 Cl (2 at 3.07 and 1 at 3.13 Å)", "Cl": "1 Tl at 2.84 Å and 3 Sr (2 at 3.07 and 1 at 3.13 Å)", "O1": "3 Tl (1 at 2.05 and 2 at 2.41 Å) and 1 Sr at 2.59 Å", "O2": "1 Tl at 2.02 Å and 3 Sr (1 at 2.46 and 2 at 2.51 Å)"}, "shortest_distances_of_other_pairs_Å": {"Tl–Tl": 3.28, "Tl–Sr": 3.56, "Sr–Sr": 3.97}, "lowest_mixture_of_other_formulas": [{"formula": "Tl2SrO4", "space_group": "Pnma", "share_of_atoms": 0.467, "formation_energy_eV_per_atom": -1.486, "structure_is_from": "the Materials Project"}, {"formula": "Sr4OCl6", "space_group": "P6_3mc", "share_of_atoms": 0.367, "formation_energy_eV_per_atom": -2.928, "structure_is_from": "the Materials Project"}, {"formula": "Tl2O3", "space_group": "Ia-3", "share_of_atoms": 0.167, "formation_energy_eV_per_atom": -0.783, "structure_is_from": "the Materials Project"}], "energy_above_that_mixture_meV_per_atom": 61}, "structure": {"cell": {"a": 6.684, "b": 4.311, "c": 8.238, "beta": 95.95}, "sites": [["Tl", "2e", 0.059, 0.25, 0.1475], ["Sr", "2e", 0.2202, 0.25, 0.6154], ["Cl", "2e", 0.4568, 0.25, 0.3068], ["O", "2e", 0.0949, 0.25, 0.9029], ["O", "2e", 0.9695, 0.25, 0.3743]], "relaxed_in": "r²SCAN", "before_relaxation": {"source": "a calculated one from the Alexandria database", "space_group": "P2_1/m", "cell": {"a": 6.752, "b": 4.359, "c": 8.344, "beta": 96.68}, "sites": [["Tl", "2e", 0.0599, 0.25, 0.1483], ["Sr", "2e", 0.2191, 0.25, 0.6159], ["Cl", "2e", 0.4551, 0.25, 0.3084], ["O", "2e", 0.0905, 0.25, 0.9014], ["O", "2e", 0.9674, 0.25, 0.3745]]}}, "notes_on_the_results": {"notes": ["Through its 1 Cl and 4 O, Tl shares edges with 2 Tl and 3 Sr, and corners with 2 Tl (Tl–O–Tl 127°) and 3 Sr. Through its 3 Cl and 4 O, Sr shares edges with 3 Tl and 6 Sr, and corners with 3 Tl.", "The formation energy is relative to hcp Tl, fcc Sr (ferromagnetic in r²SCAN, unlike the real metal; the moments lower that metal by about 8 meV per Sr atom), Cl₂ molecules and O₂ molecules.", "Another structure of this formula, one from our own calculations in space group C2/m, lies 50 meV per atom below the crystal. That structure has a formation energy of −1.887 eV per atom and 20.9 Å³ per atom, and is listed with 10 atoms in its primitive cell. On its own mesh of k-points, that structure's gap is 2.0 eV in r²SCAN.", "No moments survive from a start with parallel spins.", "The band gap is indirect, from a point near k = (0.33, 0.43, 0) to Γ. The least direct gap lies at Γ. Here k is in the reciprocal axes of the conventional cell."]}, "run_times": {"relaxation_and_ground_state": ["The learned potential PET-MAD, first guess at the structure, which DFT may not use (10 atoms): 10 s on 4 vCPUs (AMD EPYC).", "Our DFT code, r²SCAN single point, 3 runs (10 atoms): from 7 s (32 k-points) to 19 s (168 k-points) on 4 vCPUs (Intel Xeon), summing to 39 s.", "Our DFT code, r²SCAN relaxation (10 atoms, 48 k-points, 6 steps): 18 s on 4 vCPUs (Intel Xeon).", "Our DFT code, r²SCAN single point with band energies (10 atoms, 48 k-points, bands at 101 k-points): 4 s on 16 vCPUs (AMD EPYC).", "Our DFT code, r²SCAN single point with band energies (10 atoms, 48 k-points, bands at 20 k-points): 13 s on 4 vCPUs (Intel Xeon).", "Our DFT code, r²SCAN+SOC single point with band energies (10 atoms, 32 k-points, bands at 14 k-points): 4 s on 16 vCPUs (AMD EPYC).", "Together these used 7.5 vCPU-minutes."]}}